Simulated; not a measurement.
{"material": "monolayer Bi₂Te₃ on Pb(111)", "family": "contacts to monolayer semiconductors", "design": {"channel": "Bi2Te3", "contact": "Pb", "face": null}, "system": "monolayer Bi₂Te₃ on Pb(111)", "channel": "Bi₂Te₃", "contact": "Pb", "contact_structure": "fcc", "contact_face": "(111)", "method": "One unstrained sheet on a slab of the contact, relaxed in r²SCAN+rVV10 by our DFT code, with 0.1 eV of Gaussian smearing, from a structure that the learned potential PET-MAD had chosen and relaxed. The Fermi level and the electrostatic potential are from r²SCAN+rVV10 single points in our DFT code. The work of separation is from r²SCAN+rVV10 single points on the whole and its two parts, in our DFT code. The free sheet's HSE06 band edges, from our DFT code, with spin–orbit shifts from HSE06 runs with and without the coupling in our DFT code, are placed by the electrostatic potential at the sheet's innermost atoms. The values are the cells' weighted mean. The check against measurements used spin–orbit shifts from r²SCAN+rVV10 in VASP, and wasn't repeated with the shifts that are used here.", "check_against_measurements": {"summary": "Against published spectra of 18 monolayers on clean conductors (such as those of Bruix et al.), hole barriers were 0.20 eV off (root mean square, and 0.64 at worst), and the change from one channel to another 0.13 eV off, while three monolayer transistors' electron barriers (Xing et al. and Liu et al.) were 0.16 to 0.63 eV under the calculated ones. The change from one contact to another is much less sure: in those spectra it was 0.23 eV off, no better than predicting no change (0.20), and in devices, mostly of thicker flakes that were calculated as one sheet, it was 0.34 eV off against 0.42, a gain that rests on one laboratory's series, with only 5 of 14 large calculated changes measured at half their size or more. One more measured contact gave no result, as its relaxation didn't settle. A later comparison, with one spectrum each of MoSSe, WSSe, PtTe₂, phosphorene, arsenene and PbI₂ (such as that of Sakano et al.), was worse: their hole barriers were 0.38 eV off (0.73 for phosphorene), and a change of channel 0.41 eV, against 0.73 for predicting none. Beyond those, only the dichalcogenides of Mo and W, PtSe₂, InSe and GaSe were compared. The other properties, the metallic compounds and most of the other contacts weren't.", "properties": {"electron barrier": {"bar": "missed, with an error of 0.23 eV in a change of contact in spectra, against 0.20 for predicting no change, though it met the bar in devices and, over all the spectra, for a change of channel", "least_change_taken_as_resolved": "0.45 eV"}, "hole barrier": {"bar": "missed, with an error of 0.23 eV in a change of contact in spectra, against 0.20 for predicting no change, though it met the bar in devices and, over all the spectra, for a change of channel", "least_change_taken_as_resolved": "0.45 eV"}}, "failed": {"a barrier's change between two contacts, against spectra": "an error in a change of 0.23 eV, against a bar of 0.40 and 0.20 for predicting no change, though it beat that against devices"}}, "limits": "This is an ideal, clean and static contact to an undoped sheet, unlike a metal that is evaporated straight onto one. The free sheet's edges are moved rigidly, which leaves out the contact's screening of the gap and the mixing of their states. Barriers read from transistors can be far lower. Only pure Fe, Co and Ni have spin, and no charge density wave is looked for, though a contact's free top layer can relax into one. The sheet can shift one thin slab's work function by up to about 0.3 eV.", "caution": "Some of these results are doubtful; see the notes after them.", "definitions": "The electron barrier is the sheet's conduction edge less the Fermi level, and the hole barrier the Fermi level less its valence edge. The spacing is between the two facing planes of atoms. The work of separation parts the two without letting either relax.", "free_sheet": {"structure": "quintuple layer", "lattice_A": [4.372, 4.372], "ionisation_energy_eV": 5.577, "electron_affinity_eV": 5.139}, "values": {"electron_barrier_eV": -0.923, "hole_barrier_eV": 1.361, "work_function_of_slab_underside_eV": 3.835, "vacuum_level_change_on_adding_sheet_eV": 0.419, "rigid_work_of_separation_J_per_m2": 0.421, "spacing_between_outer_planes_A": 3.273}, "cells": [{"contact_thickness": "4 planes", "contact_strains": [-0.0081, -0.0081], "area_A2": 198.65, "weight": 0.5, "values": {"electron_barrier_eV": -0.86, "hole_barrier_eV": 1.297, "work_function_of_slab_underside_eV": 3.974, "vacuum_level_change_on_adding_sheet_eV": 0.329, "rigid_work_of_separation_J_per_m2": 0.384, "spacing_between_outer_planes_A": 3.33}, "largest_force_eV_per_A": 0.01, "structure_from_learned_potential": {"cell_A": [[-0.0, 15.145, 0.0], [-13.116, -7.573, 0.0], [0.0, 0.0, 33.515]], "symbols": ["Bi", "Bi", "Te", "Te", "Te", "Bi", "Bi", "Te", "Te", "Te", "Bi", "Bi", "Te", "Te", "Te", "Bi", "Bi", "Te", "Te", "Te", "Bi", "Bi", "Te", "Te", "Te", "Bi", "Bi", "Te", "Te", "Te", "Bi", "Bi", "Te", "Te", "Te", "Bi", "Bi", "Te", "Te", "Te", "Bi", "Bi", "Te", "Te", "Te", "Bi", "Bi", "Te", "Te", "Te", "Bi", "Bi", "Te", "Te", "Te", "Bi", "Bi", "Te", "Te", "Te", "Pb", "Pb", "Pb", "Pb", "Pb", "Pb", "Pb", "Pb", "Pb", "Pb", "Pb", "Pb", "Pb", "Pb", "Pb", "Pb", "Pb", "Pb", "Pb", "Pb", "Pb", "Pb", "Pb", "Pb", "Pb", "Pb", "Pb", "Pb", "Pb", "Pb", "Pb", "Pb", "Pb", "Pb", "Pb", "Pb", "Pb", "Pb", "Pb", "Pb", "Pb", "Pb", "Pb", "Pb", "Pb", "Pb", "Pb", "Pb", "Pb", "Pb", "Pb", "Pb", "Pb", "Pb", "Pb", "Pb", "Pb", "Pb", "Pb", "Pb", "Pb", "Pb", "Pb", "Pb", "Pb", "Pb", "Pb", "Pb", "Pb", "Pb", "Pb", "Pb", "Pb", "Pb", "Pb", "Pb"], "positions_A": [[-19.46, 1.667, 24.795], [-19.461, 4.226, 20.664], [-17.277, 2.952, 22.682], [-19.462, 1.694, 18.917], [-19.461, 4.198, 26.514], [-15.094, 1.67, 24.794], [-15.092, 4.22, 20.654], [-12.916, 2.938, 22.679], [-15.086, 1.675, 18.918], [-15.094, 4.199, 26.514], [-17.275, 5.461, 24.799], [-17.282, 7.99, 20.666], [-15.085, 6.73, 22.676], [-17.287, 5.477, 18.885], [-17.278, 7.989, 26.514], [-19.462, 9.246, 24.797], [-19.484, 11.756, 20.674], [-17.276, 10.509, 22.686], [-19.485, 9.237, 18.906], [-19.465, 11.771, 26.513], [-12.904, 5.456, 24.797], [-12.884, 7.972, 20.652], [-10.72, 6.714, 22.678], [-12.908, 5.458, 18.871], [-12.904, 7.983, 26.514], [-15.087, 9.245, 24.795], [-15.067, 11.753, 20.675], [-12.893, 10.5, 22.681], [-15.09, 9.24, 18.906], [-15.094, 11.769, 26.513], [-17.276, 13.029, 24.79], [-17.274, 15.576, 20.684], [-15.089, 14.295, 22.687], [-17.278, 13.032, 18.949], [-17.278, 15.555, 26.513], [-8.532, 5.452, 24.793], [-8.53, 7.985, 20.667], [-6.351, 6.721, 22.686], [-8.546, 5.458, 18.915], [-8.53, 7.98, 26.514], [-10.714, 9.238, 24.798], [-10.691, 11.756, 20.663], [-8.525, 10.51, 22.685], [-10.706, 9.252, 18.883], [-10.719, 11.766, 26.515], [-12.904, 13.026, 24.797], [-12.899, 15.542, 20.67], [-10.72, 14.288, 22.687], [-12.888, 13.02, 18.908], [-12.911, 15.553, 26.513], [-8.531, 13.028, 24.803], [-8.552, 15.542, 20.663], [-6.351, 14.304, 22.685], [-8.534, 13.035, 18.875], [-8.537, 15.557, 26.514], [-10.722, 16.814, 24.798], [-10.743, 19.323, 20.655], [-8.547, 18.076, 22.683], [-10.726, 16.804, 18.884], [-10.723, 19.34, 26.514], [-11.734, -4.368, 15.678], [-8.291, -4.007, 15.672], [-10.358, -1.189, 15.672], [-12.439, 1.598, 15.67], [-6.889, -0.806, 15.673], [-8.949, 1.98, 15.678], [-11.027, 4.764, 15.651], [-3.44, -0.399, 15.671], [-5.476, 2.381, 15.656], [-7.563, 5.144, 15.66], [-9.658, 7.945, 15.666], [0.005, 0.006, 15.648], [-2.047, 2.82, 15.657], [-4.135, 5.577, 15.666], [-6.231, 8.332, 15.659], [-0.704, 6.011, 15.656], [-2.799, 8.763, 15.659], [-4.853, 11.536, 15.673], [-1.397, 11.942, 15.649], [-0.23, 1.993, 12.844], [-9.895, -5.181, 12.844], [-11.966, -2.391, 12.844], [-0.92, 7.971, 12.844], [-8.514, -1.993, 12.844], [-10.585, 0.797, 12.844], [-12.656, 3.587, 12.844], [-5.062, -1.594, 12.844], [-7.133, 1.196, 12.844], [-9.204, 3.986, 12.844], [-11.275, 6.776, 12.844], [-1.611, 13.95, 12.844], [-3.682, 1.594, 12.844], [-5.753, 4.384, 12.844], [-7.824, 7.174, 12.844], [-2.301, 4.783, 12.844], [-4.372, 7.573, 12.844], [-6.443, 10.363, 12.844], [-2.991, 10.761, 12.844], [-1.841, 0.797, 9.786], [-11.505, -6.377, 9.786], [-0.46, 3.986, 9.786], [-2.531, 6.776, 9.786], [-10.125, -3.188, 9.786], [-12.196, -0.399, 9.786], [-1.15, 9.964, 9.786], [-6.673, -2.79, 9.786], [-8.744, 0.0, 9.786], [-10.815, 2.79, 9.786], [-12.886, 5.58, 9.786], [-3.222, 12.754, 9.786], [-5.292, 0.399, 9.786], [-7.364, 3.188, 9.786], [-9.434, 5.978, 9.786], [-3.912, 3.587, 9.786], [-5.983, 6.377, 9.786], [-8.054, 9.167, 9.786], [-4.602, 9.565, 9.786], [-3.452, -0.399, 7.0], [0.0, 0.0, 7.0], [-2.071, 2.79, 7.0], [-4.142, 5.58, 7.0], [-11.736, -4.384, 7.0], [-0.69, 5.978, 7.0], [-2.761, 8.768, 7.0], [-8.284, -3.986, 7.0], [-10.355, -1.196, 7.0], [-12.426, 1.594, 7.0], [-1.381, 11.957, 7.0], [-4.832, 11.558, 7.0], [-6.903, -0.797, 7.0], [-8.974, 1.993, 7.0], [-11.045, 4.783, 7.0], [-5.523, 2.391, 7.0], [-7.594, 5.181, 7.0], [-9.665, 7.971, 7.0], [-6.213, 8.37, 7.0]]}, "structure_after_dft": {"cell_A": [[-0.0, 15.145, 0.0], [-13.116, -7.573, 0.0], [0.0, 0.0, 33.515]], "symbols": ["Bi", "Bi", "Te", "Te", "Te", "Bi", "Bi", "Te", "Te", "Te", "Bi", "Bi", "Te", "Te", "Te", "Bi", "Bi", "Te", "Te", "Te", "Bi", "Bi", "Te", "Te", "Te", "Bi", "Bi", "Te", "Te", "Te", "Bi", "Bi", "Te", "Te", "Te", "Bi", "Bi", "Te", "Te", "Te", "Bi", "Bi", "Te", "Te", "Te", "Bi", "Bi", "Te", "Te", "Te", "Bi", "Bi", "Te", "Te", "Te", "Bi", "Bi", "Te", "Te", "Te", "Pb", "Pb", "Pb", "Pb", "Pb", "Pb", "Pb", "Pb", "Pb", "Pb", "Pb", "Pb", "Pb", "Pb", "Pb", "Pb", "Pb", "Pb", "Pb", "Pb", "Pb", "Pb", "Pb", "Pb", "Pb", "Pb", "Pb", "Pb", "Pb", "Pb", "Pb", "Pb", "Pb", "Pb", "Pb", "Pb", "Pb", "Pb", "Pb", "Pb", "Pb", "Pb", "Pb", "Pb", "Pb", "Pb", "Pb", "Pb", "Pb", "Pb", "Pb", "Pb", "Pb", "Pb", "Pb", "Pb", "Pb", "Pb", "Pb", "Pb", "Pb", "Pb", "Pb", "Pb", "Pb", "Pb", "Pb", "Pb", "Pb", "Pb", "Pb", "Pb", "Pb", "Pb", "Pb", "Pb"], "positions_A": [[-19.461, 1.672, 24.77], [-19.463, 4.221, 20.656], [-17.279, 2.944, 22.704], [-19.456, 1.682, 18.93], [-19.46, 4.201, 26.482], [-15.097, 1.672, 24.767], [-15.095, 4.212, 20.653], [-12.912, 2.931, 22.692], [-15.09, 1.666, 18.929], [-15.092, 4.201, 26.478], [-17.279, 5.467, 24.768], [-17.288, 7.987, 20.659], [-15.091, 6.723, 22.688], [-17.284, 5.469, 18.893], [-17.278, 7.987, 26.481], [-19.47, 9.246, 24.77], [-19.486, 11.758, 20.682], [-17.28, 10.503, 22.711], [-19.482, 9.245, 18.915], [-19.472, 11.767, 26.483], [-12.909, 5.456, 24.763], [-12.895, 7.974, 20.648], [-10.722, 6.714, 22.689], [-12.908, 5.455, 18.884], [-12.902, 7.976, 26.477], [-15.088, 9.245, 24.766], [-15.078, 11.752, 20.68], [-12.897, 10.498, 22.699], [-15.096, 9.242, 18.914], [-15.09, 11.761, 26.482], [-17.279, 13.029, 24.769], [-17.275, 15.568, 20.687], [-15.09, 14.289, 22.715], [-17.281, 13.028, 18.969], [-17.277, 15.557, 26.483], [-8.538, 5.451, 24.767], [-8.532, 7.986, 20.666], [-6.352, 6.718, 22.715], [-8.539, 5.458, 18.924], [-8.532, 7.978, 26.481], [-10.712, 9.237, 24.767], [-10.699, 11.756, 20.654], [-8.529, 10.506, 22.702], [-10.708, 9.243, 18.892], [-10.716, 11.759, 26.482], [-12.904, 13.023, 24.77], [-12.901, 15.54, 20.664], [-10.721, 14.285, 22.702], [-12.9, 13.014, 18.919], [-12.911, 15.549, 26.481], [-8.533, 13.029, 24.773], [-8.553, 15.544, 20.652], [-6.353, 14.297, 22.7], [-8.533, 13.03, 18.882], [-8.542, 15.554, 26.482], [-10.73, 16.81, 24.769], [-10.739, 19.328, 20.652], [-8.546, 18.071, 22.702], [-10.729, 16.803, 18.892], [-10.73, 19.337, 26.478], [-11.734, -4.356, 15.585], [-8.3, -4.014, 15.59], [-10.365, -1.174, 15.59], [-12.461, 1.617, 15.583], [-6.884, -0.799, 15.59], [-8.944, 1.981, 15.588], [-11.034, 4.758, 15.566], [-3.426, -0.379, 15.579], [-5.46, 2.399, 15.588], [-7.558, 5.132, 15.583], [-9.659, 7.925, 15.578], [0.014, 0.016, 15.562], [-2.035, 2.844, 15.579], [-4.134, 5.587, 15.585], [-6.239, 8.317, 15.587], [-0.716, 6.034, 15.588], [-2.821, 8.776, 15.582], [-4.869, 11.538, 15.585], [-1.414, 11.96, 15.565], [-0.23, 1.993, 12.777], [-9.895, -5.181, 12.777], [-11.966, -2.391, 12.777], [-0.92, 7.971, 12.777], [-8.514, -1.993, 12.777], [-10.585, 0.797, 12.777], [-12.656, 3.587, 12.777], [-5.062, -1.594, 12.777], [-7.133, 1.196, 12.777], [-9.204, 3.986, 12.777], [-11.275, 6.776, 12.777], [-1.611, 13.95, 12.777], [-3.682, 1.594, 12.777], [-5.753, 4.384, 12.777], [-7.824, 7.174, 12.777], [-2.301, 4.783, 12.777], [-4.372, 7.573, 12.777], [-6.443, 10.363, 12.777], [-2.991, 10.761, 12.777], [-1.841, 0.797, 9.86], [-11.505, -6.377, 9.86], [-0.46, 3.986, 9.86], [-2.531, 6.776, 9.86], [-10.125, -3.188, 9.86], [-12.196, -0.399, 9.86], [-1.15, 9.964, 9.86], [-6.673, -2.79, 9.86], [-8.744, 0.0, 9.86], [-10.815, 2.79, 9.86], [-12.886, 5.58, 9.86], [-3.222, 12.754, 9.86], [-5.292, 0.399, 9.86], [-7.364, 3.188, 9.86], [-9.434, 5.978, 9.86], [-3.912, 3.587, 9.86], [-5.983, 6.377, 9.86], [-8.054, 9.167, 9.86], [-4.602, 9.565, 9.86], [-3.452, -0.399, 7.09], [0.0, 0.0, 7.09], [-2.071, 2.79, 7.09], [-4.142, 5.58, 7.09], [-11.736, -4.384, 7.09], [-0.69, 5.978, 7.09], [-2.761, 8.768, 7.09], [-8.284, -3.986, 7.09], [-10.355, -1.196, 7.09], [-12.426, 1.594, 7.09], [-1.381, 11.957, 7.09], [-4.832, 11.558, 7.09], [-6.903, -0.797, 7.09], [-8.974, 1.993, 7.09], [-11.045, 4.783, 7.09], [-5.523, 2.391, 7.09], [-7.594, 5.181, 7.09], [-9.665, 7.971, 7.09], [-6.213, 8.37, 7.09]]}}, {"contact_thickness": "5 planes", "contact_strains": [-0.0081, -0.0081], "area_A2": 198.65, "weight": 0.5, "values": {"electron_barrier_eV": -0.986, "hole_barrier_eV": 1.424, "work_function_of_slab_underside_eV": 3.695, "vacuum_level_change_on_adding_sheet_eV": 0.509, "rigid_work_of_separation_J_per_m2": 0.458, "spacing_between_outer_planes_A": 3.216}, "largest_force_eV_per_A": 0.009, "structure_from_learned_potential": {"cell_A": [[-0.0, 15.145, 0.0], [-13.116, -7.573, 0.0], [0.0, 0.0, 36.377]], "symbols": ["Bi", "Bi", "Te", "Te", "Te", "Bi", "Bi", "Te", "Te", "Te", "Bi", "Bi", "Te", "Te", "Te", "Bi", "Bi", "Te", "Te", "Te", "Bi", "Bi", "Te", "Te", "Te", "Bi", "Bi", "Te", "Te", "Te", "Bi", "Bi", "Te", "Te", "Te", "Bi", "Bi", "Te", "Te", "Te", "Bi", "Bi", "Te", "Te", "Te", "Bi", "Bi", "Te", "Te", "Te", "Bi", "Bi", "Te", "Te", "Te", "Bi", "Bi", "Te", "Te", "Te", "Pb", "Pb", "Pb", "Pb", "Pb", "Pb", "Pb", "Pb", "Pb", "Pb", "Pb", "Pb", "Pb", "Pb", "Pb", "Pb", "Pb", "Pb", "Pb", "Pb", "Pb", "Pb", "Pb", "Pb", "Pb", "Pb", "Pb", "Pb", "Pb", "Pb", "Pb", "Pb", "Pb", "Pb", "Pb", "Pb", "Pb", "Pb", "Pb", "Pb", "Pb", "Pb", "Pb", "Pb", "Pb", "Pb", "Pb", "Pb", "Pb", "Pb", "Pb", "Pb", "Pb", "Pb", "Pb", "Pb", "Pb", "Pb", "Pb", "Pb", "Pb", "Pb", "Pb", "Pb", "Pb", "Pb", "Pb", "Pb", "Pb", "Pb", "Pb", "Pb", "Pb", "Pb", "Pb", "Pb", "Pb", "Pb", "Pb", "Pb", "Pb", "Pb", "Pb", "Pb", "Pb", "Pb", "Pb", "Pb", "Pb", "Pb", "Pb", "Pb", "Pb", "Pb", "Pb"], "positions_A": [[-10.965, 8.537, 27.656], [-10.939, 11.057, 23.523], [-8.782, 9.802, 25.543], [-10.966, 8.543, 21.74], [-10.959, 11.063, 29.376], [-6.592, 8.54, 27.652], [-6.592, 11.096, 23.545], [-4.409, 9.817, 25.554], [-6.595, 8.549, 21.819], [-6.59, 11.069, 29.375], [-8.772, 12.324, 27.66], [-8.769, 14.865, 23.53], [-6.59, 13.612, 25.541], [-8.771, 12.347, 21.754], [-8.777, 14.856, 29.377], [-10.967, 16.111, 27.667], [-10.987, 18.614, 23.528], [-8.789, 17.381, 25.542], [-10.961, 16.11, 21.735], [-10.978, 18.639, 29.376], [-4.407, 12.334, 27.656], [-4.41, 14.902, 23.522], [-2.225, 13.611, 25.536], [-4.409, 12.349, 21.785], [-4.407, 14.866, 29.376], [-6.591, 16.124, 27.665], [-6.62, 18.642, 23.536], [-4.404, 17.395, 25.537], [-6.605, 16.132, 21.736], [-6.598, 18.652, 29.376], [-8.785, 19.903, 27.661], [-8.812, 22.407, 23.528], [-6.605, 21.164, 25.55], [-8.803, 19.892, 21.756], [-8.783, 22.427, 29.376], [-0.044, 12.328, 27.658], [-0.047, 14.852, 23.508], [2.131, 13.59, 25.534], [-0.041, 12.316, 21.745], [-0.041, 14.855, 29.375], [-2.218, 16.122, 27.658], [-2.2, 18.641, 23.522], [-0.028, 17.375, 25.53], [-2.233, 16.132, 21.728], [-2.22, 18.648, 29.376], [-4.404, 19.91, 27.655], [-4.402, 22.418, 23.562], [-2.207, 21.162, 25.548], [-4.42, 19.907, 21.791], [-4.41, 22.431, 29.375], [-0.027, 19.897, 27.659], [0.002, 22.403, 23.532], [2.164, 21.16, 25.538], [-0.016, 19.903, 21.746], [-0.038, 22.422, 29.376], [-2.223, 23.687, 27.653], [-2.218, 26.224, 23.543], [-0.037, 24.948, 25.545], [-2.215, 23.684, 21.807], [-2.229, 26.214, 29.375], [-11.728, -4.396, 18.567], [-8.299, -4.037, 18.57], [-10.35, -1.206, 18.586], [-12.429, 1.62, 18.57], [-6.91, -0.826, 18.581], [-8.956, 1.981, 18.575], [-11.027, 4.767, 18.589], [-3.466, -0.419, 18.568], [-5.483, 2.376, 18.581], [-7.537, 5.15, 18.569], [-9.632, 7.919, 18.559], [0.01, -0.019, 18.536], [-2.049, 2.797, 18.554], [-4.096, 5.586, 18.572], [-6.196, 8.342, 18.582], [-0.669, 6.012, 18.571], [-2.766, 8.785, 18.572], [-4.87, 11.534, 18.577], [-1.409, 11.955, 18.566], [-0.23, 1.993, 15.723], [-9.895, -5.181, 15.723], [-11.966, -2.391, 15.723], [-0.92, 7.971, 15.723], [-8.514, -1.993, 15.723], [-10.585, 0.797, 15.723], [-12.656, 3.587, 15.723], [-5.062, -1.594, 15.723], [-7.133, 1.196, 15.723], [-9.204, 3.986, 15.723], [-11.275, 6.776, 15.723], [-1.611, 13.95, 15.723], [-3.682, 1.594, 15.723], [-5.753, 4.384, 15.723], [-7.824, 7.174, 15.723], [-2.301, 4.783, 15.723], [-4.372, 7.573, 15.723], [-6.443, 10.363, 15.723], [-2.991, 10.761, 15.723], [-1.841, 0.797, 12.796], [-11.505, -6.377, 12.796], [-0.46, 3.986, 12.796], [-2.531, 6.776, 12.796], [-10.125, -3.188, 12.796], [-12.196, -0.399, 12.796], [-1.15, 9.964, 12.796], [-6.673, -2.79, 12.796], [-8.744, 0.0, 12.796], [-10.815, 2.79, 12.796], [-12.886, 5.58, 12.796], [-3.222, 12.754, 12.796], [-5.292, 0.399, 12.796], [-7.364, 3.188, 12.796], [-9.434, 5.978, 12.796], [-3.912, 3.587, 12.796], [-5.983, 6.377, 12.796], [-8.054, 9.167, 12.796], [-4.602, 9.565, 12.796], [-3.452, -0.399, 9.797], [0.0, 0.0, 9.797], [-2.071, 2.79, 9.797], [-4.142, 5.58, 9.797], [-11.736, -4.384, 9.797], [-0.69, 5.978, 9.797], [-2.761, 8.768, 9.797], [-8.284, -3.986, 9.797], [-10.355, -1.196, 9.797], [-12.426, 1.594, 9.797], [-1.381, 11.957, 9.797], [-4.832, 11.558, 9.797], [-6.903, -0.797, 9.797], [-8.974, 1.993, 9.797], [-11.045, 4.783, 9.797], [-5.523, 2.391, 9.797], [-7.594, 5.181, 9.797], [-9.665, 7.971, 9.797], [-6.213, 8.37, 9.797], [-5.062, -1.594, 7.0], [-1.611, 13.95, 7.0], [-3.682, 1.594, 7.0], [-5.753, 4.384, 7.0], [-0.23, 1.993, 7.0], [-2.301, 4.783, 7.0], [-4.372, 7.573, 7.0], [-9.895, -5.181, 7.0], [-11.966, -2.391, 7.0], [-0.92, 7.971, 7.0], [-2.991, 10.761, 7.0], [-6.443, 10.363, 7.0], [-8.514, -1.993, 7.0], [-10.585, 0.797, 7.0], [-12.656, 3.587, 7.0], [-7.133, 1.196, 7.0], [-9.204, 3.986, 7.0], [-11.275, 6.776, 7.0], [-7.824, 7.174, 7.0]]}, "structure_after_dft": {"cell_A": [[-0.0, 15.145, 0.0], [-13.116, -7.573, 0.0], [0.0, 0.0, 36.377]], "symbols": ["Bi", "Bi", "Te", "Te", "Te", "Bi", "Bi", "Te", "Te", "Te", "Bi", "Bi", "Te", "Te", "Te", "Bi", "Bi", "Te", "Te", "Te", "Bi", "Bi", "Te", "Te", "Te", "Bi", "Bi", "Te", "Te", "Te", "Bi", "Bi", "Te", "Te", "Te", "Bi", "Bi", "Te", "Te", "Te", "Bi", "Bi", "Te", "Te", "Te", "Bi", "Bi", "Te", "Te", "Te", "Bi", "Bi", "Te", "Te", "Te", "Bi", "Bi", "Te", "Te", "Te", "Pb", "Pb", "Pb", "Pb", "Pb", "Pb", "Pb", "Pb", "Pb", "Pb", "Pb", "Pb", "Pb", "Pb", "Pb", "Pb", "Pb", "Pb", "Pb", "Pb", "Pb", "Pb", "Pb", "Pb", "Pb", "Pb", "Pb", "Pb", "Pb", "Pb", "Pb", "Pb", "Pb", "Pb", "Pb", "Pb", "Pb", "Pb", "Pb", "Pb", "Pb", "Pb", "Pb", "Pb", "Pb", "Pb", "Pb", "Pb", "Pb", "Pb", "Pb", "Pb", "Pb", "Pb", "Pb", "Pb", "Pb", "Pb", "Pb", "Pb", "Pb", "Pb", "Pb", "Pb", "Pb", "Pb", "Pb", "Pb", "Pb", "Pb", "Pb", "Pb", "Pb", "Pb", "Pb", "Pb", "Pb", "Pb", "Pb", "Pb", "Pb", "Pb", "Pb", "Pb", "Pb", "Pb", "Pb", "Pb", "Pb", "Pb", "Pb", "Pb", "Pb", "Pb", "Pb"], "positions_A": [[-10.966, 8.544, 27.51], [-10.95, 11.074, 23.415], [-8.78, 9.81, 25.446], [-10.969, 8.554, 21.651], [-10.961, 11.066, 29.22], [-6.594, 8.548, 27.512], [-6.592, 11.1, 23.436], [-4.408, 9.816, 25.458], [-6.6, 8.558, 21.721], [-6.586, 11.075, 29.226], [-8.771, 12.334, 27.517], [-8.773, 14.872, 23.413], [-6.591, 13.612, 25.452], [-8.769, 12.356, 21.658], [-8.775, 14.859, 29.226], [-10.967, 16.117, 27.522], [-10.978, 18.625, 23.415], [-8.788, 17.383, 25.455], [-10.957, 16.11, 21.637], [-10.978, 18.646, 29.224], [-4.409, 12.342, 27.514], [-4.413, 14.892, 23.414], [-2.226, 13.607, 25.434], [-4.398, 12.35, 21.689], [-4.401, 14.87, 29.222], [-6.595, 16.132, 27.519], [-6.622, 18.643, 23.42], [-4.411, 17.395, 25.44], [-6.606, 16.132, 21.636], [-6.598, 18.656, 29.225], [-8.79, 19.907, 27.518], [-8.807, 22.424, 23.427], [-6.606, 21.167, 25.455], [-8.804, 19.902, 21.658], [-8.788, 22.436, 29.223], [-0.046, 12.332, 27.512], [-0.044, 14.859, 23.407], [2.137, 13.59, 25.436], [-0.031, 12.323, 21.653], [-0.041, 14.862, 29.216], [-2.223, 16.13, 27.509], [-2.216, 18.642, 23.416], [-0.031, 17.382, 25.425], [-2.227, 16.126, 21.638], [-2.22, 18.647, 29.22], [-4.408, 19.915, 27.512], [-4.411, 22.423, 23.45], [-2.213, 21.165, 25.449], [-4.428, 19.902, 21.691], [-4.41, 22.432, 29.226], [-0.027, 19.905, 27.513], [-0.007, 22.412, 23.423], [2.162, 21.166, 25.449], [-0.025, 19.902, 21.653], [-0.038, 22.422, 29.225], [-2.223, 23.692, 27.513], [-2.212, 26.222, 23.434], [-0.036, 24.948, 25.452], [-2.213, 23.679, 21.714], [-2.224, 26.218, 29.224], [-11.733, -4.389, 18.455], [-8.295, -4.012, 18.448], [-10.362, -1.193, 18.475], [-12.435, 1.617, 18.462], [-6.918, -0.812, 18.468], [-8.968, 1.993, 18.48], [-11.04, 4.78, 18.466], [-3.471, -0.399, 18.45], [-5.508, 2.392, 18.46], [-7.567, 5.172, 18.45], [-9.652, 7.945, 18.444], [-0.002, -0.002, 18.446], [-2.06, 2.802, 18.445], [-4.119, 5.594, 18.43], [-6.206, 8.358, 18.426], [-0.684, 6.002, 18.449], [-2.764, 8.788, 18.431], [-4.857, 11.55, 18.436], [-1.404, 11.971, 18.445], [-0.23, 1.993, 15.731], [-9.895, -5.181, 15.731], [-11.966, -2.391, 15.731], [-0.92, 7.971, 15.731], [-8.514, -1.993, 15.731], [-10.585, 0.797, 15.731], [-12.656, 3.587, 15.731], [-5.062, -1.594, 15.731], [-7.133, 1.196, 15.731], [-9.204, 3.986, 15.731], [-11.275, 6.776, 15.731], [-1.611, 13.95, 15.731], [-3.682, 1.594, 15.731], [-5.753, 4.384, 15.731], [-7.824, 7.174, 15.731], [-2.301, 4.783, 15.731], [-4.372, 7.573, 15.731], [-6.443, 10.363, 15.731], [-2.991, 10.761, 15.731], [-1.841, 0.797, 12.875], [-11.505, -6.377, 12.875], [-0.46, 3.986, 12.875], [-2.531, 6.776, 12.875], [-10.125, -3.188, 12.875], [-12.196, -0.399, 12.875], [-1.15, 9.964, 12.875], [-6.673, -2.79, 12.875], [-8.744, 0.0, 12.875], [-10.815, 2.79, 12.875], [-12.886, 5.58, 12.875], [-3.222, 12.754, 12.875], [-5.292, 0.399, 12.875], [-7.364, 3.188, 12.875], [-9.434, 5.978, 12.875], [-3.912, 3.587, 12.875], [-5.983, 6.377, 12.875], [-8.054, 9.167, 12.875], [-4.602, 9.565, 12.875], [-3.452, -0.399, 9.948], [0.0, 0.0, 9.948], [-2.071, 2.79, 9.948], [-4.142, 5.58, 9.948], [-11.736, -4.384, 9.948], [-0.69, 5.978, 9.948], [-2.761, 8.768, 9.948], [-8.284, -3.986, 9.948], [-10.355, -1.196, 9.948], [-12.426, 1.594, 9.948], [-1.381, 11.957, 9.948], [-4.832, 11.558, 9.948], [-6.903, -0.797, 9.948], [-8.974, 1.993, 9.948], [-11.045, 4.783, 9.948], [-5.523, 2.391, 9.948], [-7.594, 5.181, 9.948], [-9.665, 7.971, 9.948], [-6.213, 8.37, 9.948], [-5.062, -1.594, 7.278], [-1.611, 13.95, 7.278], [-3.682, 1.594, 7.278], [-5.753, 4.384, 7.278], [-0.23, 1.993, 7.278], [-2.301, 4.783, 7.278], [-4.372, 7.573, 7.278], [-9.895, -5.181, 7.278], [-11.966, -2.391, 7.278], [-0.92, 7.971, 7.278], [-2.991, 10.761, 7.278], [-6.443, 10.363, 7.278], [-8.514, -1.993, 7.278], [-10.585, 0.797, 7.278], [-12.656, 3.587, 7.278], [-7.133, 1.196, 7.278], [-9.204, 3.986, 7.278], [-11.275, 6.776, 7.278], [-7.824, 7.174, 7.278]]}}], "notes_on_the_results": {"notes": ["in the slab's own method the sheet's conduction edge lies at −0.13 eV from the Fermi level, so with 0.1 eV of smearing electrons enter that band and hold the Fermi level there; the electron barrier uses HSE06's edge with its spin–orbit shift, which lies at −0.79 eV from that one", "a negative electron barrier means that there is none, and its size is overstated, by up to 0.79 eV, since in the slab's own method, which has no spin–orbit coupling, that band begins to fill so much later"]}, "run_times": ["starting structure from the learned potential PET-MAD, 2 runs (136 to 155 atoms): 33 to 36 s each on 16 vCPUs (AMD EPYC).", "r²SCAN+rVV10 relaxation in our DFT code, 2 runs (136 to 155 atoms): 2,423 to 6,119 s each on 60 vCPUs (Intel Xeon).", "r²SCAN+rVV10 single point in our DFT code, 2 runs (136 to 155 atoms): 345 to 514 s each on 60 vCPUs (AMD EPYC).", "r²SCAN+rVV10 single points on the whole and its two parts in our DFT code, 2 runs (136 to 155 atoms): 359 to 687 s each on 60 vCPUs (AMD EPYC).", "HSE06 run on the free sheet of Bi₂Te₃ for its spin–orbit shifts, without the coupling, started from r²SCAN, in our DFT code (5 atoms): 61 s on 16 vCPUs (Intel Xeon).", "HSE06 run on the free sheet of Bi₂Te₃ for its spin–orbit shifts, with the coupling, started from r²SCAN, in our DFT code (5 atoms): 1,877 s on 16 vCPUs (Intel Xeon)."]}